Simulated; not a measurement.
{"formula": "CaB3O5(OH)", "space_group": "Pna2_1", "property": "band gap under pressure", "method": {"name": "r²SCAN, from cells of slightly less and more volume with the shape and atoms relaxed, at 0 K", "program": "dft", "known_error": "In our tests of r²SCAN on nine mostly stiff crystals without moments, the gap's dE/d ln V was on average 1.0 eV from the measured one and its dE/dP 7 meV per GPa, though a soft crystal's error per GPa can be many times that."}, "notes": ["The remaining notes are on the crystal's structure and ground state.", "The gap in r²SCAN is typically 20 to 30% too narrow, by our tests."], "structure": {"cell": {"a": 13.479, "b": 6.949, "c": 4.387}, "sites": [["Ca", "4a", 0.0949, 0.205, 0], ["H", "4a", 0.0462, 0.483, 0.4731], ["B", "4a", 0.0716, 0.7128, 0.0333], ["B", "4a", 0.1439, 0.8444, 0.5529], ["B", "4a", 0.2309, 0.5946, 0.8373], ["O", "4a", 0.0319, 0.3463, 0.4561], ["O", "4a", 0.0699, 0.7551, 0.3569], ["O", "4a", 0.0966, 0.8801, 0.848], ["O", "4a", 0.1429, 0.5497, 0.9753], ["O", "4a", 0.1774, 0.0278, 0.4202], ["O", "4a", 0.2325, 0.7216, 0.5982]], "relaxed_in": "r²SCAN", "starting_structure": "a calculated one from the Materials Project"}, "values": {"gap_slope_with_pressure_meV_per_GPa": 46.3, "gap_slope_with_log_volume_eV": -4.85, "least_direct_gap_slope_with_log_volume_eV": -5.05, "hydrostatic_bulk_modulus_GPa": 105}, "ground_state": {"method": "r²SCAN", "program": "dft", "energy_above_hull_meV_per_atom": 0, "band_gap_eV": 6.29, "magnetic_order": "none"}, "notes_on_the_results": {"notes": ["With 2% less and more volume (steps of 0.02 in ln V), and the shape and atoms relaxed, the pressure changes by +2.21 and −1.98 GPa, which is a bulk modulus of 105 GPa. Each 1% of volume changes a by 0.26%, b by 0.41% and c by 0.33%.", "The r²SCAN gap changes by +96 meV when squeezed and by −98 meV when stretched, so dE/d ln V is −4.85 eV and dE/dP is 46.3 meV per GPa.", "The least direct gap changes by +100 meV when squeezed and by −102 meV when stretched, so its dE/d ln V is −5.05 eV and its dE/dP is 48.2 meV per GPa."]}, "run_times": {"this_property": ["r²SCAN relaxation in a fixed cell, 6 runs (44 atoms, 96 k-points): from 33 s (4 steps) to 50 s (6 steps) on 16 vCPUs, summing to 4.0 min.", "r²SCAN single point with band energies, 3 runs (44 atoms, 24 k-points, bands at 41 k-points): 19 to 22 s each on 16 vCPUs (AMD EPYC), summing to 61 s.", "Together these used 80 vCPU-minutes."]}}